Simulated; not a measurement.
{"fragment": "Ru(CO)4", "formula": "RuC4O4", "covered_by": "NH*, 8 in the cell, or 7.9 a nm²", "face": "Ru(0001)", "about": "Part of a network of reactions for the thermal atomic layer deposition of Ru on itself. The slab was cut from the crystal at rev-vdW-DF2's lattice (a = 2.711, c = 4.276 Å), and is 6.4 Å thick, with its lowest 50% of atoms held. In rev-vdW-DF2's tests of this slab with Cl, CO and an adatom, a finer k-mesh than the energies' moved an energy of adsorption by up to 0.01 eV (0.5%), a wider cell (where the site was the same) by 0.01 eV (0.6%), and more held layers by 0.07 eV (3.3%), where the percentages are of those energies' mean size.", "method": "Plane-wave PAW DFT in our DFT code. rev-vdW-DF2 made the structures and vibrations, from starts that learned potentials proposed, and r²SCAN+rVV10, optB88-vdW and RPBE are single points on those structures. optB88-vdW is close kin to rev-vdW-DF2, so their agreement shows little. RPBE has no dispersion, so it binds large fragments too weakly, to the slab and to each other. A star marks what is adsorbed. Energies are electronic, with no zero-point energy unless they say so. PET-MAD ran with D3 dispersion. The slab is Ru64, with its lowest 32 atoms held, in a cell of 1.02 nm² by 25 Å, with a dipole correction. Its k-mesh is 2×2 shifted for structures and 3×3 shifted for energies, which are extrapolated from a Gaussian smearing of 0.2 eV. Each energy had a search for lower electronic states. rev-vdW-DF2's also tested for a magnet, and the other methods have spin only where it found one. In a bond or a structure the slab's atoms are marked (s) and the layer's (l), and z is from the slab's highest atom under the layer alone. Atoms count as bonded within 1.22 times the sum of their covalent radii plus 0.1 Å, and hollows of different stacking aren't told apart. Wavenumbers are with the slab held still, so by the reduced mass the stretch of a bond to one of its atoms is too low, by up to about half where that atom is much the lighter. The layer is held still too, so the stretch of a heavy atom's bond to one of its light atoms can be several times too low. The layer's copies are spectators, and whatever the equation names is added to them. Every structure has that same count, which stay whole on the slab but are arranged anew, and its energy is taken against the layer alone, as its own search arranged it, which needn't be the lowest way. What is added can squeeze the spectators into the rest of a small cell, which can cost more than on a wide face at this coverage. Only a metal atom that is added, bare or in a complex, may bond to spectators, and not if one of its ligands is their like. Any other bond to one counts as another species, and so as another step. Whether such a layer would form, or last at a process's temperature, isn't tested here.", "the_layer_alone_in_rev-vdW-DF2": {"copies_by_their_bonds": {"N to 3 Ru": 8}}, "known_errors": ["Against 9 binding energies of H, O and small molecules on Ru, Rh and Ir, derived from measurements, the mean absolute error was 0.33 eV (29% of the mean size) in rev-vdW-DF2, 0.49 (43%) in r²SCAN+rVV10, 0.33 (29%) in optB88-vdW and 0.29 (25%) in RPBE. In rev-vdW-DF2, all of them were too strong. RPBE's error is mostly that of NH₃ and two alkanes, which it binds too weakly or not at all. In rev-vdW-DF2, 7 differences between them of over 0.2 eV (0.61 on average) were 25% off, and 100% had the right sign. So rev-vdW-DF2 missed our pass mark (0.2 eV and 25%, with differences under 50% off and 85% right in sign). Trends between faces are barely tested. No measured case had a halogen, a precursor or a large ligand, or was on Mo or a compound.", "In all 26 whole reactions that were checked against tabulated enthalpies (of metal halides, carbonyls and RuO₄), all four methods put the way from the gaseous precursor to the film too far uphill, by a mean 1.6 to 1.9 eV a molecule (47% to 57% of the mean size). Their spread doesn't show this error, and how it's shared among the steps is unknown.", "That check is of clean faces. Among spectators only two values were checked, water's binding among O on Ru and CO's barrier to burning among O on Rh (with 0.44 of a layer, against the measured 0.5), and the mean absolute error was 0.18 eV (20% of the mean size) in rev-vdW-DF2, 0.33 (37%) in r²SCAN+rVV10, 0.18 (21%) in optB88-vdW and 0.27 (30%) in RPBE. These are too few for a pass.", "A lower arrangement may exist. A fragment that is no step's reactant has seldom had such a start.", "Of 161 random states and tops on covered faces, a search twice as long from another seed found one lower by over 0.1 eV for 29 (18%), by 1.12 eV at most, and only a higher one for 25. It found one for 1 of the 2 that had none.", "In 14 random cases with no spin in the narrower cells, VASP's r²SCAN+rVV10 gave the saddles' heights over their two ends within 0.008 eV of this program's on average (1.0% of their mean size), and 0.04 eV at worst."], "search": "The learned potential PET-MAD relaxed 56 starts, and then 32 changes to the lowest. The starts brought the free molecule down onto the layer or into a hole in it, or took its poses from the clean face, so a lower form may lie behind a barrier. Some were set aside, as it broke up (4 starts); two spectators came within bonding distance (2 starts). Another learned potential relaxed the lowest again. DFT relaxed 6 of the proposed structures.", "reaction": "Ru(CO)4(g) → Ru(CO)4*", "its_energy_eV": {"covered": {"rev-vdW-DF2": -3.52, "r²SCAN+rVV10": -4.32, "optB88-vdW": -3.19, "signs": "agree"}, "clean": {"rev-vdW-DF2": -4.19, "r²SCAN+rVV10": -4.85, "optB88-vdW": -3.91, "RPBE": -2.11}}, "rise_from_the_clean_face_eV": {"rev-vdW-DF2": 0.66, "r²SCAN+rVV10": 0.54, "signs": "agree"}, "entrance": "PET-MAD pressed the molecule through the layer onto the slab and lifted it off in several ways, and DFT relaxed only the highest point of the lowest one or two, with the height of its centre held and springs that keep its bonds from stretching far, which can raise it. A point whose layer then moved by over 0.8 Å is passed over, so the easiest way in may be lower. It lay 3.3 Å from the slab, and at -0.70 eV against the free molecule in rev-vdW-DF2. So no clear barrier over the gas was seen, but the potential may hide one further in.", "in_rev-vdW-DF2": {"bonded": "Ru to 3 Ru; C to 3 Ru (×3); O to 1 Ru (×2)", "bonded_on_the_clean_face": "Ru to 3 Ru; C to 2 Ru (×2); O to 1 Ru (×2); C to 3 Ru", "bonds_to_the_slab_Å": {"Ru1–Ru(s)": [2.71, 2.76, 2.79], "C4–Ru(s)": [2.17, 2.26, 2.33], "O5–Ru(s)": [2.22], "C6–Ru(s)": [2.04, 2.06, 2.1], "C8–Ru(s)": [2.24, 2.25, 2.31], "O9–Ru(s)": [2.21]}, "own_bonds_Å": {"Ru1–C2": 1.88, "C2–O3": 1.16, "Ru1–C4": 1.96, "C4–O5": 1.25, "Ru1–O7": 2.24, "C6–O7": 1.26, "Ru1–C8": 1.91, "C8–O9": 1.25}, "bader_charge_e": -1.54, "bader_charges_e": {"Ru1": 0.73, "C2": 0.85, "O3": -1.13, "C4": 0.42, "O5": -1.09, "C6": 0.41, "O7": -1.11, "C8": 0.46, "O9": -1.09}, "work_function_eV": {"the_layer_alone": 3.14, "with_it": 4.51}, "wavenumbers_cm-1": "52 56 111 132 148 152 184 222 264 284 303 351 360 378 405 416 436 479 490 512 532 557 591 1365 1421 1463 1938", "to_the_nearest_spectators_Å": ["C6–N(l) 2.77", "Ru1–N(l) 2.80", "C6–N(l) 2.88"], "structure_Å": "Ru1 0.00 0.00 2.29; C2 -0.57 -0.26 4.06; O3 -0.99 -0.50 5.12; C4 -1.60 0.94 1.65; O5 -2.65 1.48 2.06; C6 2.39 0.05 1.30; O7 2.22 0.11 2.56; C8 -0.20 -1.78 1.63; O9 -0.27 -2.96 2.04; Ru(s) -1.62 -0.79 0.20; Ru(s) 1.06 -0.84 -0.06; Ru(s) -0.32 1.58 0.02; Ru(s) -2.95 1.58 -0.14; Ru(s) 3.80 -0.74 0.06; Ru(s) 2.39 1.57 -0.09; Ru(s) -0.25 -3.12 -0.17; N(l) 3.76 -2.34 1.20; N(l) 1.12 2.33 1.22; N(l) 5.26 0.08 1.19"}, "doubts": ["Some of these results are doubtful; see the notes after them."], "notes_on_the_results": {"doubts": ["Ru(CO)4* has a ligand that touches its Ru only by another atom than the usual C, which is 2.58 Å away.", "Ru(CO)4* on the clean face has a ligand that touches its Ru only by another atom than the usual C, which is 2.64 Å away.", "In rev-vdW-DF2 1 of 5 starts of Ru(CO)4* on the clean face didn't stay as they were. The lowest of those became Ru(CO)3* + CO*, 0.22 eV above the given state, which may be short-lived.", "On PET-MAD 18 of 112 starts of Ru(CO)4* on the clean face broke up, so it may split as it lands. Its state is only the lowest that stayed whole."]}, "run_times": ["a search for a fragment's layers with the learned potential PET-MAD (104 atoms): 1,012 s on 16 vCPUs (AMD EPYC).", "anneals by molecular dynamics, and relaxations with a learned potential, and not DFT (80 atoms): 94 s on one shared H100.", "relaxations with a learned potential, and not DFT, 2 runs (80 to 89 atoms): 1 to 5 s each on one shared H100.", "rev-vdW-DF2 relaxation of a slab in our DFT code, 11 runs (80 to 89 atoms): 38 to 662 s each on 16 vCPUs (AMD EPYC, Intel Xeon).", "rev-vdW-DF2 single point on a slab in our DFT code, with a search for lower electronic states, 6 runs (80 to 89 atoms): 22 to 403 s each on 16 vCPUs (AMD EPYC).", "a search for a fragment's poses with the learned potential PET-MAD (73 atoms): 1,491 s on 16 vCPUs (AMD EPYC).", "a search for a fragment's poses among spectators with the learned potential PET-MAD (89 atoms): 856 s on 16 vCPUs (AMD EPYC).", "r²SCAN+rVV10 single point on a slab in our DFT code, with a search for lower electronic states, 3 runs (80 to 89 atoms): 111 to 180 s each on 16 vCPUs (AMD EPYC).", "optB88-vdW single point on a slab in our DFT code, with a search for lower electronic states, 3 runs (80 to 89 atoms): 38 to 73 s each on 16 vCPUs (AMD EPYC).", "RPBE single point on a slab in our DFT code, with a search for lower electronic states, 3 runs (80 to 89 atoms): 38 to 51 s each on 16 vCPUs (AMD EPYC).", "rev-vdW-DF2 force constants of an adsorbate by finite differences in our DFT code, 2 runs (89 atoms): 411 to 493 s each on 16 vCPUs (AMD EPYC).", "rev-vdW-DF2 relaxation with a molecule's height held in our DFT code, with the learned potential PET-MAD choosing the steps, 2 runs (89 atoms): 189 to 293 s each on 16 vCPUs (AMD EPYC)."]}